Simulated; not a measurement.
{"formula": "BaInSb", "space_group": "Cm", "property": "spin–orbit splittings at the band edges", "method": {"name": "r²SCAN with spin–orbit coupling", "program": "dft", "known_error": "In our tests on 11 semiconductors with no atom heavier than tellurium, r²SCAN's split-off energies were typically 5% under the measured ones (in Carrier and Wei, arXiv:cond-mat/0403409), while its gaps are usually too narrow, and its spin splittings have had only one test against measurement (Sakano et al., arXiv:1205.3005)."}, "notes": ["The bands, and so the gap, were made self-consistent with spin–orbit coupling, with no atom moved.", "Coordinates of k are in the reciprocal axes of the conventional cell."], "caution": "The crystal's structure or ground state is in some doubt; see the notes after the results.", "structure": {"cell": {"a": 12.721, "b": 4.931, "c": 7.02, "beta": 108.34}, "sites": [["Ba", "2a", 0, 0, 0], ["Ba", "2a", 0.3688, 0, 0.4315], ["In", "2a", 0.0908, 0, 0.5456], ["In", "2a", 0.6595, 0, 0.8847], ["Sb", "2a", 0.2945, 0, 0.8957], ["Sb", "2a", 0.6571, 0, 0.3371]], "relaxed_in": "r²SCAN+rVV10", "starting_structure": "a calculated one from the Alexandria database"}, "values": {"r²SCAN_gap_without_the_coupling_eV": 0.43, "r²SCAN_gap_with_the_coupling_eV": 0.36, "valence_top_at": "near k = (0.83, 0, −0.21)", "conduction_bottom_at": "near k = (0.04, 0, 0.44)", "valence_spin_splitting_meV": 49, "conduction_spin_splitting_meV": 22, "conduction_spin_splitting_coefficient_α_eV_Å": 0.26}, "ground_state": {"method": "r²SCAN+rVV10", "program": "dft", "energy_above_hull_meV_per_atom": 61, "magnetic_order": "none"}, "notes_on_the_results": {"notes": ["Without the coupling, neither edge is a threefold level that lies clear of the other bands, so no split-off energy is given.", "Spins at the valence edge: the band's two branches lie 49 meV apart, with their spins along [0 1 0]. The edge is a valley away from the k-points at which time reversal makes them meet, so it has no linear coefficient. Of such points the band comes nearest to the edge at the zone-boundary point k = (1, 0, −0.5), 52 meV lower, near which its branches part by 2αk, with α of 0.87 eV Å along [2 0 1], 0.09 along [0 1 0], and next to nothing at right angles to both.", "Spins at the conduction edge: the band's two branches lie 22 meV apart. The edge lies 0.056 Å⁻¹ from the zone-boundary point k = (0, 0, 0.5), where time reversal makes them meet, and 7.6 meV lower than the band there. Near that point they part by 2αk, with a linear coefficient α of 0.26 eV Å roughly along [1 0 3], 0.21 along [0 1 0], and next to nothing at right angles to both. The spins mix Rashba's pattern with Dresselhaus's. Their component along any one axis makes up at most 60% of their squared length, with each direction of k weighted by its splitting squared. Rashba's pattern makes up 84% of the spins' squared length, with the same weights.", "The remaining notes are on the crystal's structure and ground state.", "Another structure of this formula, one from Alexandria in space group Pnma, lies 61 meV per atom below the crystal.", "In r²SCAN+rVV10, a gap as narrow as this crystal's is often half the real one, or less."]}, "run_times": {"this_property": ["r²SCAN single point, 2 runs (6 atoms): 13 s (48 k-points) and 23 s (216 k-points) on 4 vCPUs (Intel Xeon).", "r²SCAN single point with band energies (6 atoms, 135 k-points, bands at 165 k-points): 24 s on 16 vCPUs (Intel Xeon).", "r²SCAN single point with band energies, 3 runs (6 atoms, 135 k-points): from 26 s (bands at 37 k-points) to 37 s (bands at 26 k-points) on 4 vCPUs (Intel Xeon), summing to 96 s.", "r²SCAN+SOC single point with band energies (6 atoms, 72 k-points, with a search for the band edges over many further k-points): 46 s on 16 vCPUs (Intel Xeon).", "Together these used 27 vCPU-minutes."]}}